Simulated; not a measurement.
{"formula": "Nb2NiP", "space_group": "P2_1/m", "property": "surface energy and work function", "of": {"face": "(1 0 -1)", "termination": "P, with Nb at 0.38 Å beneath it as cut"}, "method": {"name": "r²SCAN on a slab", "program": "dft", "known_error": "In our r²SCAN tests, work functions were 0.2 eV too low on average and up to 0.7 (37 faces of 16 crystals), and five elements' mean surface energies within 21% of measurement; compounds' are untested."}, "notes": ["The slab has no spin, so any moment that Ni would take up at the face is left out.", "The surface stress is rough: in our test on one face of a metal, it went from 0.8 to 1.9 N/m with the mesh and the thickness.", "The cut breaks 24.2 Nb–Nb (3.04 to 3.48 Å), 24.2 Nb–P (2.58 to 2.60 Å) and 8.1 Nb–Ni (2.72 Å) bonds per nm², for the two new faces together.", "The slab is bare and stoichiometric. A learned potential (PET-OMat) chose its cut and starting positions, from which r²SCAN relaxed it. A reconstruction may have been missed, and no other thickness was tried."], "structure": {"cell": {"a": 5.009, "b": 3.507, "c": 7.008, "beta": 110.08}, "sites": [["Nb", "2e", 0.1914, 0.25, 0.4255], ["Nb", "2e", 0.1985, 0.25, 0.9241], ["Ni", "2e", 0.6401, 0.25, 0.7829], ["P", "2e", 0.6396, 0.25, 0.2841]], "relaxed_in": "r²SCAN", "starting_structure": "a calculated one from the Alexandria database", "slab": {"atoms": 24, "thickness_A": 14.0, "surface_cell": {"a": 3.51, "b": 7.08, "gamma": 90.0}}}, "values": {"surface_energy_J_per_m2": 2.7, "work_function_eV": 4.45, "tensile_surface_stress_averaged_over_directions_N_per_m": 1.4, "outer_atoms_move_out_from_slab_middle_A": {"P": -0.01}}, "ground_state": {"method": "r²SCAN", "program": "dft", "energy_above_hull_meV_per_atom": 0, "magnetic_order": "none"}, "notes_on_the_results": {"notes": ["Another cut of this face gives 2.67 J/m²."]}, "run_times": {"this_property": ["The learned potential PET-OMat, first guess at the structure, which DFT may not use (8 atoms): 16 s on 4 vCPUs (AMD EPYC).", "The learned potential PET-OMat, screening and relaxations of candidate slabs, 4 runs (at most 112 atoms): from 34 s (1 face) to 3.8 min (16 faces) on 16 vCPUs, summing to 5.7 min.", "r²SCAN relaxation in a fixed cell, 4 runs (cell with vacuum): from 19 s (16 atoms, 88 k-points, 5 steps) to 39 s (24 atoms, 66 k-points, 6 steps) on 16 vCPUs (AMD EPYC), summing to 1.9 min.", "r²SCAN single point, 5 runs: from 14 s (8 atoms, 1,792 k-points) to 32 s (24 atoms, 128 k-points, cell with vacuum) on 16 vCPUs (AMD EPYC), summing to 1.9 min.", "r²SCAN single point, 2 runs (8 atoms): 40 s (1,760 k-points) and 76 s (1,792 k-points) on 4 vCPUs (Intel Xeon).", "Together these used 2.7 vCPU-hours.", "These runs were for 4 cuts of its faces together."]}}